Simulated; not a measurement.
{"formula": "In2GaF5", "space_group": "I4mm", "property": "electric field gradients and quadrupole couplings", "method": {"name": "r²SCAN+rVV10", "program": "dft", "known_error": "In our tests on 74 crystals, 83 quadrupole couplings of various elements lay typically 10% from the measured ones, and within 25% four times in five, though small ones can be far off."}, "notes": ["The gradients are for atoms at rest. Vzz is the tensor's principal value of largest size. A coupling is the size of eQVzz/h, for the isotope's tabulated quadrupole moment Q (Stone, IAEA, INDC(NDS)-0833, 2021). A site's number counts its element's sites in the structure's order.", "Spin–orbit coupling is left out, which can move the gradients at and beside In. In our tests it moved some heavy elements' by next to nothing, and Bi's in Bi₂Se₃ by over half.", "The remaining notes are on the crystal's structure and ground state.", "The gap of a halide in r²SCAN+rVV10 is typically 25 to 35% too narrow, by our tests."], "caution": "The crystal's structure or ground state is in some doubt; see the notes after the results.", "structure": {"cell": {"a": 5.852, "c": 8.836}, "sites": [["In", "4b", 0, 0.5, 0], ["Ga", "2a", 0, 0, 0.2232], ["F", "2a", 0, 0, 0.4259], ["F", "8c", 0.2166, 0.2166, 0.1638]], "relaxed_in": "r²SCAN+rVV10", "starting_structure": "a calculated one from the Alexandria database"}, "values": {"sites": {"In": {"Vzz_1e21_V_per_m2": -3.34, "asymmetry": 0.32, "isotope": "115In", "quadrupole_coupling_size_MHz": 62.3, "highest_NQR_line_MHz": 10.3}, "Ga": {"Vzz_1e21_V_per_m2": 1.5, "asymmetry": 0.0, "Vzz_axis": "along c (towards a neighbouring F)", "isotope": "69Ga", "quadrupole_coupling_size_MHz": 6.22, "highest_NQR_line_MHz": 3.11}, "F1": {"Vzz_1e21_V_per_m2": 10.4, "asymmetry": 0.0}, "F2": {"Vzz_1e21_V_per_m2": 7.91, "asymmetry": 0.09}}}, "ground_state": {"method": "r²SCAN+rVV10", "program": "dft", "energy_above_hull_meV_per_atom": 122, "magnetic_order": "none"}, "notes_on_the_results": {"notes": ["By Löwdin's projections, Ga's p orbital along the axis of Vzz holds 0.38 electrons, and the two across it 0.39 each on average. These counts move charge from anions to cations, so they compare only between sites with like neighbours, and to about 0.03 electron. In our tests an imbalance of under 0.2 electron followed the gradient poorly.", "The remaining notes are on the crystal's structure and ground state.", "Another structure of this formula, one from Alexandria in space group C2/c, lies 86 meV per atom below the crystal."]}, "run_times": {"this_property": ["r²SCAN+rVV10 single point with electric field gradients (8 atoms, 245 k-points): 17 s on 4 vCPUs (AMD EPYC).", "r²SCAN+rVV10 single point (8 atoms, 245 k-points): 14 s on 4 vCPUs (AMD EPYC).", "Together these used 2.1 vCPU-minutes."]}}